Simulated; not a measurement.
{"formula": "LiPb2IrO6", "space_group": "R3", "property": "magnetic ground state among collinear orders", "method": {"name": "r²SCAN", "program": "The DFT code, and the DFT code for spin–orbit coupling, in r²SCAN's locally collinear form", "known_error": "On oxides and halides that come out as metals without a U in our tests, it told rightly whether a magnet has a net moment or is an antiferromagnet in 25 of 44, and gave moments to 32 of 38 that have no magnetic order. Its competing phases and elements may have used any of our builds. Put on one zero, their energies agreed within 0.13 meV per atom in nine of ten, but about one magnetic run in fifty ended in another state."}, "notes": ["The moments are spins alone, and a site's is that within a sphere whose radius is about 0.4 of its atom's shortest bond.", "A label such as O2 counts that element's sites, in the structure's order.", "The values with spin–orbit coupling rest on a further run, with no atom moved and the spins started along c. All the others leave it out.", "Without a U, r²SCAN can turn an insulating oxide or halide with moments into a metal.", "r²SCAN can give a metal moments that are too large, or that the real one lacks, and can choose the wrong order."], "caution": "Some of these results are doubtful; see the notes after them.", "structure": {"cell": {"a": 5.588, "c": 13.953}, "sites": [["Li", "3a", 0, 0, 0], ["Pb", "3a", 0, 0, 0.231], ["Pb", "3a", 0, 0, 0.7445], ["Ir", "3a", 0, 0, 0.5205], ["O", "9b", 0.0348, 0.6187, 0.2723], ["O", "9b", 0.0797, 0.3448, 0.1137]], "relaxed_in": "r²SCAN", "starting_structure": "a calculated one from the Alexandria database"}, "values": {"magnetic_order": "ferromagnetic", "kind_of_order_is_decided_in_this_method": true, "net_moment_μB_per_formula_unit": 0.55, "magnetisation_T": 0.051, "site_moments_μB": {"Ir": 0.29, "O2": 0.04}, "spin_polarisation_at_fermi_level_percent": -53, "with_spin_orbit": {"sizes_of_spin_moments_μB": {"Ir": 0.14}, "net_spin_moment_μB_per_formula_unit": 0.25}, "without_it_on_the_same_k_points": {"sizes_of_spin_moments_μB": {"Ir": 0.3}, "net_spin_moment_μB_per_formula_unit": 0.58}, "list_of_orders": [{"order": "parallel spins", "energy_meV_per_magnetic_atom": 0}, {"order": "no moments", "energy_meV_per_magnetic_atom": 8.6}, {"order": "spins opposed in 1/3 of the Ir–Ir pairs at 5.59 Å", "energy_meV_per_magnetic_atom": 10.7}, {"order": "spins opposed in 2/3 of the Ir–Ir pairs at 5.59 Å", "energy_meV_per_magnetic_atom": 15.1}]}, "ground_state": {"method": "r²SCAN", "program": "The DFT code, and the DFT code for spin–orbit coupling, in r²SCAN's locally collinear form", "energy_above_hull_meV_per_atom": 37}, "notes_on_the_results": {"notes": ["The run with the coupling was started afresh, and also from larger moments. The starts ended within 0.1 meV per atom of each other, and the first is given.", "With spin–orbit coupling, Ir's spin density can point many ways within each atom, and r²SCAN has no unique form for that. The run with it takes the locally collinear form, which follows the spin's direction at each point. The gap and Ir's spin can depend strongly on that choice, and on the code. The projected form, which is the DFT code's default and takes only the spin along one axis, tends to give narrower gaps, and the multicollinear form wider ones. None is known to be the most accurate.", "The integral of the spin density's size, whatever its direction, is 0.34 μB per formula unit with the coupling and 0.71 without it.", "By their coarse meshes of k-points, the list's energies can be several meV off.", "The polarisation is averaged over about 0.1 eV, and is negative since it favours the minority spin.", "Another structure of this formula, one built by analogy with a form of LiSr₂IrO₆, in space group P2_1/c, lies 11 meV per atom below the crystal.", "This is the lowest state found from eight collinear starts. The list's distances and energies, per Ir, are from rougher runs with fewer k-points, on the structure relaxed from parallel spins. With the two compared states relaxed and with the full k-points, the best other state lies 12.4 meV per Ir higher. An order that turns over less often, as with two layers up and two down, or unevenly, as with one spin in four, lies closer to parallel spins, at +7.4 meV per Ir with the full k-points, but isn't counted as the best other state."]}}